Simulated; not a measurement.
{"fragment": "Al(C2H5)F2", "formula": "AlC2H5F2", "face": "D0₂₃-ZrAl₃(110)", "about": "Part of a network of reactions for the thermal atomic layer deposition of ZrAl3 on itself. The slab was cut from the crystal at rev-vdW-DF2's lattice (a = 4.007, c = 17.296 Å), and is 8.6 Å thick, with its lowest 57% of atoms held and Al outermost. In rev-vdW-DF2 it had the lowest surface energy of 26 endings of 5 low-index faces that aren't polar, each in its smallest cell, at chemical potentials midway between those of the film's equilibria with its two neighbouring solids. In rev-vdW-DF2's tests of this slab with Cl, CO and an adatom, a finer k-mesh than the energies' moved an energy of adsorption by up to 0.03 eV (1.9%), a wider cell (where the site was the same) by 0.01 eV (0.7%), and more held layers by 0.05 eV (3.6%), where the percentages are of those energies' mean size. The film is taken to be this form of the crystal, though it may grow in another, or be amorphous.", "method": "Plane-wave PAW DFT. rev-vdW-DF2 made the structures and vibrations, from starts that learned potentials proposed, and r²SCAN+rVV10, optB88-vdW and RPBE are single points on those structures. optB88-vdW is close kin to rev-vdW-DF2, so their agreement shows little, and RPBE has no dispersion, so it binds large fragments too weakly. A star marks what is adsorbed. Each fragment is alone in its cell on a clean face, where a film that grows is crowded and rough. Energies are electronic, with no zero-point energy unless they say so. The slab is Al66Zr18, with its lowest 48 atoms held, in a cell of 1.47 nm² by 25 Å, with a dipole correction. Its k-mesh is 2×2 shifted for structures and 3×3 shifted for energies, which are extrapolated from a Gaussian smearing of 0.2 eV. Each energy had a search for lower electronic states. rev-vdW-DF2's also tested for a magnet, and the other methods have spin only where it found one. Free molecules and solids were relaxed in rev-vdW-DF2 too, in cells and meshes of their own, and each method has one cutoff for them and the slab. Atoms count as bonded within 1.22 times the sum of their covalent radii plus 0.1 Å, and hollows of different stacking aren't told apart. Wavenumbers are with the slab held still, so by the reduced mass the stretch of a bond to one of its atoms is too low, by up to about half where that atom is much the lighter.", "search": "The learned potential PET-MAD relaxed 112 starts, which were made by docking it at random sites. It then tried 96 changes to the lowest. Another learned potential relaxed 144 more starts. DFT relaxed 5 of the proposed structures.", "known_errors": ["Against 9 binding energies of H, O and small molecules on Ru, Rh and Ir, derived from measurements, the mean absolute error was 0.33 eV (29% of the mean size) in rev-vdW-DF2, 0.49 (43%) in r²SCAN+rVV10, 0.33 (29%) in optB88-vdW and 0.29 (25%) in RPBE. In rev-vdW-DF2, all of them were too strong. RPBE's error is mostly that of NH₃ and two alkanes, which it binds too weakly or not at all. In rev-vdW-DF2, 7 differences between them of over 0.2 eV (0.61 on average) were 25% off, and 100% had the right sign. So rev-vdW-DF2 missed our pass mark (0.2 eV and 25%, with differences under 50% off and 85% right in sign). Trends between faces are barely tested. No measured case had a halogen, a precursor or a large ligand, or was on Mo or a compound.", "In all 26 whole reactions that were checked against tabulated enthalpies (of metal halides, carbonyls and RuO₄), all four methods put the way from the gaseous precursor to the film too far uphill, by a mean 1.6 to 1.9 eV a molecule (47% to 57% of the mean size). Their spread doesn't show this error, and how it's shared among the steps is unknown.", "A random 75 early fragments were searched again, about three times as hard and from another seed. In rev-vdW-DF2 that found a state over 0.1 eV lower (3% of a mean formation energy) in 6 of them, by at most 0.8 eV. The larger ones among them had had about 50 to 65 starts on PET-MAD, where later ones have 112."], "first_starts_that_became_something_else_on_PET-MAD": {"AlF2* + C2H5*": 1, "Al(C2H5)F* + F*": 1}, "adsorption_energy_eV": {"reaction": "Al(C2H5)F2(g) → Al(C2H5)F2*", "rev-vdW-DF2": -2.07, "r²SCAN+rVV10": -2.33, "optB88-vdW": -2.1, "RPBE": -1.29, "range": "1.04 eV, 53% of their mean size (0.26 eV without RPBE)", "signs": "agree"}, "formation_energy_eV": {"reaction": "Al(solid) + 2 CH4(g) + 2 HF(g) → Al(C2H5)F2* + 2.5 H2(g)", "rev-vdW-DF2": -3.33, "r²SCAN+rVV10": -3.45, "optB88-vdW": -3.65, "RPBE": -2.24, "range": "1.41 eV, 45% of their mean size (0.32 eV without RPBE)", "signs": "agree"}, "desorption": {"about": "Whole, by detailed balance with an ideal gas, assuming that every collision sticks with no barrier, on 15 sites a nm². It may react sooner. The adsorbate's atoms vibrate harmonically on a rigid slab, with imaginary modes and those under 50 cm⁻¹ raised to that, which understates the entropy of what is loosely bound.", "°C": [200, 300, 400], "rev-vdW-DF2_zero_point_change_on_adsorbing_eV": -0.0, "free_energy_of_adsorption_at_10_Pa_eV": {"rev-vdW-DF2": [-0.7, -0.42, -0.14], "r²SCAN+rVV10": [-0.96, -0.68, -0.4], "optB88-vdW": [-0.73, -0.45, -0.17], "RPBE": [0.08, 0.36, 0.64]}, "log10_rate_constant_per_s": {"rev-vdW-DF2": [-3.5, 0.2, 2.8], "r²SCAN+rVV10": [-6.3, -2.1, 0.8], "optB88-vdW": [-3.8, 0.0, 2.6], "RPBE": [4.8, 7.1, 8.6], "range": [11.1, 9.2, 7.8], "range_without_RPBE": [2.8, 2.3, 2.0]}}, "in_rev-vdW-DF2": {"bonded": "Al to 3 Al and 1 Zr; F to 1 Al (×2)", "bonds_to_the_slab_Å": {"Al1–Al(s)": [2.84, 2.93, 3.12], "Al1–Zr(s)": [2.95], "F9–Al(s)": [1.89], "F10–Al(s)": [1.88]}, "own_bonds_Å": {"Al1–C2": 1.97, "C2–C5": 1.53, "Al1–F9": 1.86, "Al1–F10": 1.87}, "bader_charge_e": -1.05, "bader_charges_e": {"Al1": 1.62, "C2": -0.65, "C5": 0.03, "F9": -0.97, "F10": -0.97}, "work_function_eV": {"clean": 4.21, "with_it": 4.33}, "d_band_centre_of_the_bonded_atoms_when_clean_eV": 1.24, "largest_move_of_a_slab_atom_Å": 0.17, "wavenumbers_cm-1": "33 79 91 104 118 152 176 187 233 263 316 353 427 450 586 599 898 931 994 1173 1214 1357 1391 1432 1453 2897 2900 2931 2957 2961", "poses_and_their_eV_above_it_on_the_structures_mesh": [["Al to 3 Al and 1 Zr; F to 1 Al (×2)", 0.0], ["Al to 4 Al and 1 Zr; F to 1 Al (×2)", 0.01], ["Al to 2 Al and 1 Zr; F to 1 Al (×2)", 0.01], ["Al to 2 Al and 1 Zr; F to 1 Al (×2)", 0.04]], "structure_Å": "Al1 0.00 0.00 1.44; C2 0.83 0.83 3.03; H3 0.60 0.16 3.88; H4 0.28 1.76 3.24; C5 2.34 1.11 2.97; H6 2.92 0.20 2.78; H7 2.58 1.83 2.17; H8 2.72 1.55 3.91; F9 0.24 -1.84 1.63; F10 -1.83 0.14 1.81; Zr(s) 0.05 0.25 -1.50; Al(s) -0.45 2.72 -0.04; Al(s) -2.42 0.65 0.09; Al(s) 0.58 -2.38 -0.15"}, "run_times": ["a search for a fragment's poses with the learned potential PET-MAD (94 atoms): 639 s on 16 vCPUs (AMD EPYC).", "relaxations with a learned potential, and not DFT (94 atoms): 33 s on one shared H100.", "rev-vdW-DF2 relaxation of a slab, 6 runs (84 to 94 atoms): 34 to 234 s each on 16 vCPUs (AMD EPYC, Intel Xeon).", "rev-vdW-DF2 single point on a slab, with a search for lower electronic states, 4 runs (84 to 94 atoms): 63 to 484 s each on 16 vCPUs (AMD EPYC, Intel Xeon).", "r²SCAN+rVV10 single point on a slab, with a search for lower electronic states, 2 runs (84 to 94 atoms): 99 to 263 s each on 16 vCPUs (AMD EPYC).", "optB88-vdW single point on a slab, with a search for lower electronic states, 2 runs (84 to 94 atoms): 34 to 56 s each on 16 vCPUs (AMD EPYC).", "RPBE single point on a slab, with a search for lower electronic states, 2 runs (84 to 94 atoms): 29 to 31 s each on 16 vCPUs (AMD EPYC).", "rev-vdW-DF2 force constants of an adsorbate by finite differences in the DFT code, 2 runs (94 atoms): 579 to 1,162 s each on 16 vCPUs (AMD EPYC, Intel Xeon)."]}